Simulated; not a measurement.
{"property": "binding of a point defect to a dislocation", "host": "GaN", "host_structure": "wurtzite", "dislocation": "threading edge (a-type) dislocation", "burgers_vector": "1/3⟨11-20⟩, 3.18 Å long", "line": "[0001]", "glide_plane": "{1-100}", "form": "8 ring (rings as seen along the line), which in r²SCAN lies 0.12 eV/Å above the lowest form found", "defect": "interstitial H", "series": ["Interstitials at the threading edge (a-type) dislocation (8 ring) in GaN, by defect", "Interstitial H at the dislocations of GaN, by dislocation"], "definition": "The defect's energy in the perfect crystal less that at its best place found at the core, each over the same cell without it, so that a positive value means attraction. The defect is defined by the atoms added and removed, and may take any shape. The main value has the Fermi level at the middle of each method's own gap, and on each side the charge that HSE06 makes stable there, among those found. The cores' own bands keep their filling.", "cell": "A periodic cell of 680 atoms, 10.4 Å long along the line, has two straight dislocations of opposite sign. Each lies 18 Å from the nearest other, and the cell was strained to cancel its mean stress, except along the line. One dislocation takes the defect.", "method": "Plane-wave PAW DFT in our DFT code, at 0 K, with no vibrations or spin–orbit coupling. Every run has a cutoff of 330 eV (the middle of its fade, and below the program's default for many elements) and Gaussian smearing of 0.01 eV. r²SCAN relaxed the structures, at its own lattice. The values in HSE06 and a dielectric-dependent r²SCAN hybrid (18.4% exact exchange, which is 1/ε∞ in r²SCAN) are single points on those. Each supercell's energy follows our DFT code's search for lower electronic states, magnetic ones included. The reference is a perfect supercell of 672 atoms with the same length along the line. Forces are under 0.02 eV/Å, at the k-point (¼, ¼, ¼). Charged cells have Kumagai and Oba's correction, with r²SCAN's static permittivity (a mean of 9.9), and the two cells are aligned by the potential at the atoms farthest from the cores. A charge counts only where our own test finds its carriers bound to the defect, and not spread through the cell or along a core. A carrier that only a hybrid's own relaxation would trap is missed.", "search": "At the core the learned potential PET-MAD made 96 relaxations, from unlike hollows and other places and from random leaps. At each charge of the main search another learned potential relaxed 76 starts. DFT relaxed 20 structures: the lowest of those, and at other charges its own lowest and some with a bond opened. The perfect crystal was searched likewise, with 11 in DFT.", "known_errors": "This kind of calculation missed its small check against measurements. In Si, r²SCAN binds neutral O 44% and neutral B 90% more strongly than measured, and neutral Au 53% more weakly, though measurements average over sites. A weaker check of sites, mostly against images of nitride alloys, passed with 9 of 10: in eight cases in GaN, AlN and diamond (four from one experiment) r²SCAN puts the solute on the observed side of the core, as its size alone would, and in GaN it picks the dislocation that gathers more Al, but not the one that gathers more Mg. Binding energies in other hosts, and the charge levels, are unchecked. In 15 repeats, a cell with 1.8 times the atoms changed r²SCAN's binding by 0.025 eV (3%) on average, and by up to 0.08 eV (20%) for a charged dopant in GaAs. In 5, a longer line changed it by 0.016 eV (1%) on average. In 29 random cases, two searches from different seeds, one twice as wide and neither with exchanges of atoms, gave main values within 0.05 eV in 25. For a vacancy and an interstitial in SiC they differed by 0.6 and 0.7 eV (19 and 66%). In 6 cases the energy at some charge differed by over 0.1 eV, so the other charges and the levels are less sure. On 67 bindings in 14 semiconductors, r²SCAN in VASP differed by 0.024 eV (2%) on average, and at most by 0.18 eV (43%), for Cu in InP. That leaves out five in which VASP ended in another spin state, and those in which it gave no value. In 58 tests of r²SCAN, PBEsol and RPBE on small cells, these settings gave forces within 0.5% of those at 600 eV with the default cores.", "doubts": ["Some of these results are doubtful; see the notes after them."], "charge": {"at_the_core": 1, "in_the_perfect_crystal": 1}, "binding_energy_eV": {"r²SCAN": 2.57, "HSE06": 2.6, "dielectric-dependent r²SCAN hybrid": 2.59}, "agreement": "All find attraction. They span 0.03 eV, or 1% of their mean size.", "by_charge": {"+3": {"r²SCAN at the core": "leaves holes in a band", "r²SCAN in the perfect crystal": "leaves holes in a band"}, "+1": {"r²SCAN at the core": "1 N at 1.03 Å, 0.0 μB", "r²SCAN in the perfect crystal": "1 N at 1.01 Å, 0.0 μB", "binding_eV": {"r²SCAN": 2.57, "HSE06": 2.6}}, "0": {"r²SCAN at the core": "1 N at 1.03 Å, 1.0 μB", "r²SCAN in the perfect crystal": "3 Ga + 6 N at 2.01–2.40 Å, 1.0 μB, and metastable, as freeing carriers to a band gains 0.58 eV"}, "−1": {"r²SCAN at the core": "1 N at 1.03 Å, 0.0 μB", "r²SCAN in the perfect crystal": "3 Ga at 1.82 Å, 0.0 μB", "binding_eV": {"r²SCAN": 3.95, "HSE06": 4.02}}, "−2": {"r²SCAN at the core": "1 N at 1.03 Å, 1.0 μB, but not stable while the clean core is neutral, so the core itself may hold these carriers", "r²SCAN in the perfect crystal": "not calculated"}, "−3": {"r²SCAN at the core": "1 N at 1.03 Å, 0.0 μB, but not stable while the clean core is neutral, so the core itself may hold these carriers", "r²SCAN in the perfect crystal": "not calculated"}}, "charge_levels": {"about": "Transitions between the charges that count, in eV above the perfect crystal's valence edge, so with no shallow, hydrogen-like ones. HSE06 has only the charges that r²SCAN makes stable in or near its gap, at the core or in the crystal. The core's are given only within the window in which the clean core stays neutral, as judged by the clean array's bands and by opening or forming a bond to trap two carriers, with like trials of one. Here it's narrowed by a deeper trap, which separate runs found by relaxing a guest's charged form without the guest.", "r²SCAN": {"crystal's_gap": 2.37, "in_the_perfect_crystal": {"+1/−1": 2.22}, "window": [0.5, 2.03], "at_the_core": {"+1/0": 1.43, "0/−1": 1.63}, "binding_eV_with_the_Fermi_level_at_the_window's_ends": [2.57, 3.57]}, "HSE06": {"crystal's_gap": 3.21, "in_the_perfect_crystal": {"+1/−1": 2.83}, "window": [0.65, 2.76], "at_the_core": {"+1/0": 2.06, "0/−1": 2.18}, "binding_eV_with_the_Fermi_level_at_the_window's_ends": [2.6, 3.88]}}, "by_place": {"about": "r²SCAN's binding at each unlike place that it relaxed, with the charge +1 there and in the perfect crystal.", "columns": ["x from the core's middle (Å)", "y", "the clean site's volume (% over the crystal's)", "nearest atoms", "binding (eV)"], "rows": [[-0.1, 1.8, 9.9, "1 N at 1.03 Å", 2.57], [0.0, 0.6, 5.8, "1 N at 1.03 Å", 2.54], [3.1, 2.0, 4.0, "1 N at 1.02 Å", 1.98], [1.5, 1.7, 9.0, "1 N at 1.02 Å", 1.93]]}, "structures_in_r²SCAN": {"about": "Of the main states. Atoms are given in Å from the guest, with z along the line, and at the core y normal to {1-100}. The crystal's nearest neighbours are 1.95 Å apart. An interstitial's clean site is the six nearest atoms of the clean cell. A Löwdin charge depends on its basis, and suits only a comparison of the two places.", "clean_core": {"period_ang": 5.18, "in_5.18_ang_of_line": {"rings_of_3_4_5_or_7_atoms": {}, "atoms_without_their_four_usual_neighbours": {"Ga bonded to 3 N": 1, "N bonded to 3 Ga": 1}}, "shortest_and_longest_bonds_ang": {"Ga–N": [1.82, 2.22]}, "least_and_greatest_bond_angle_deg": [90, 129]}, "at_the_core": {"ang_from_the_core's_middle": 1.8, "side": "away from the extra half-plane (stretched)", "clean_site's_Voronoi_volume_percent_over_the_crystal's": 9.9, "electron's_potential_energy_at_the_clean_site_over_the_far_atoms'_eV": -0.1, "nearest_atoms": "1 N at 1.03 Å", "host_atoms_that_moved_over_0.3_bonds": 6, "Lowdin_charge_e": 0.3, "moment_added_to_the_cell_muB": 0.0, "charge_correction_eV": 0.05, "atoms": ["H 0.00 0.00 0.00", "N -0.63 0.79 -0.21", "N 0.16 -2.03 -0.20", "Ga -2.34 -0.05 0.46", "Ga -0.73 0.91 -2.12", "Ga -0.15 2.60 0.48", "Ga 2.74 -0.44 0.60", "Ga 0.16 -2.38 -2.00", "N -2.73 -1.83 -0.19", "Ga -1.34 -2.98 0.45", "N -2.25 -0.04 2.41", "Ga -0.73 0.92 3.19", "N 2.41 -0.33 2.41"]}, "in_the_perfect_crystal": {"nearest_atoms": "1 N at 1.01 Å", "host_atoms_that_moved_over_0.3_bonds": 1, "Lowdin_charge_e": 0.24, "moment_added_to_the_cell_muB": 0.0, "charge_correction_eV": 0.06, "atoms": ["H 0.00 0.00 0.00", "N 0.00 -0.01 1.01", "Ga 0.00 -0.01 -1.92", "Ga -1.65 0.95 1.45", "Ga 1.65 0.94 1.45", "Ga 0.00 -1.91 1.45", "N -1.62 0.93 -1.90", "N 1.63 0.93 -1.90", "N 0.00 -1.89 -1.90", "N -1.59 2.74 0.74", "N 1.60 2.74 0.74", "N -3.18 0.00 0.74", "N 3.18 0.00 0.74", "N -1.58 -2.76 0.74", "N 1.59 -2.76 0.74", "Ga -1.59 2.76 -1.21", "Ga 1.60 2.76 -1.21", "Ga -3.19 -0.01 -1.21", "Ga 3.20 -0.01 -1.21", "Ga -1.60 -2.77 -1.21", "Ga 1.61 -2.77 -1.21"]}}, "notes_on_the_results": {"doubts": ["With the guest taken out again, the dislocation relaxed up to 0.29 eV below the clean cell in r²SCAN. In every method such a fall is taken off the binding of each state whose core has changed in that way, which for the main one is 0.29 eV in r²SCAN, 0.48 eV in HSE06 and 0.88 eV in the dielectric-dependent r²SCAN hybrid. A state that is only about halfway there is unsure by the whole fall, and a level includes any difference between its two charges' falls.", "Atoms over two bonds from the defect moved by up to 0.7 Å, so the core has shifted or been rebuilt, and the value holds for one defect in each 10 Å of line."]}, "run_times": ["r²SCAN relaxation of the host alone in the dipole's cell, with a search for lower electronic states, in our DFT code (680 atoms): 1,029 s on 32 vCPUs (AMD EPYC).", "a search of a defect's sites and shapes, with the learned potential PET-MAD, 2 runs (672 to 680 atoms): 325 to 512 s each on 16 vCPUs (AMD EPYC, Intel Xeon).", "r²SCAN relaxation of the defect in the dipole's cell, with a search for lower electronic states, in our DFT code, 20 runs (681 atoms): 41 to 179 s each on one H100.", "relaxations with a learned potential, and not DFT, 11 runs (673 to 681 atoms): 8 to 67 s each on one shared H100.", "r²SCAN relaxation of the host after the guest has left, in the dipole's cell, with a search for lower electronic states, in our DFT code, 6 runs (680 atoms): 40 to 53 s each on one H100.", "HSE06 single point of the defect in the dipole's cell, with a search for lower electronic states, in our DFT code, 5 runs (681 atoms): 86 to 90 s each on one H100.", "HSE06 single point of the host alone in the dipole's cell, with a search for lower electronic states, in our DFT code (680 atoms): 77 s on one H200.", "HSE06 single point of the host after the guest has left, in the dipole's cell, with a search for lower electronic states, in our DFT code (680 atoms): 84 s on one H100.", "r²SCAN relaxation of carriers that the clean core traps, in the dipole's cell, with a search for lower electronic states, in our DFT code, 2 runs (680 atoms): 3,060 to 13,334 s each on 32 vCPUs (AMD EPYC).", "r²SCAN relaxation of carriers that the clean core traps, in the dipole's cell, with a search for lower electronic states, in our DFT code, 7 runs (680 atoms): 47 to 89 s each on one H100.", "HSE06 single point of carriers that the clean core traps, in the dipole's cell, with a search for lower electronic states, in our DFT code (680 atoms): 86 s on one H100.", "dielectric-dependent r²SCAN hybrid single point of the defect in the dipole's cell, with a search for lower electronic states, in our DFT code (681 atoms): 110 s on one H100.", "dielectric-dependent r²SCAN hybrid single point of the host alone in the dipole's cell, with a search for lower electronic states, in our DFT code (680 atoms): 110 s on one H100.", "dielectric-dependent r²SCAN hybrid single point of the host after the guest has left, in the dipole's cell, with a search for lower electronic states, in our DFT code (680 atoms): 108 s on one H100.", "r²SCAN relaxation of the host alone in the perfect supercell, with a search for lower electronic states, in our DFT code (672 atoms): 531 s on 32 vCPUs (AMD EPYC).", "r²SCAN relaxation of the defect in the perfect supercell, with a search for lower electronic states, in our DFT code, 11 runs (673 atoms): 740 to 2,528 s each on 32 vCPUs (AMD EPYC).", "HSE06 single point of the defect in the perfect supercell, with a search for lower electronic states, in our DFT code, 2 runs (673 atoms): 87 to 92 s each on one H100.", "HSE06 single point of the host alone in the perfect supercell, with a search for lower electronic states, in our DFT code (672 atoms): 81 s on one H100.", "dielectric-dependent r²SCAN hybrid single point of the defect in the perfect supercell, with a search for lower electronic states, in our DFT code (673 atoms): 100 s on one H200.", "dielectric-dependent r²SCAN hybrid single point of the host alone in the perfect supercell, with a search for lower electronic states, in our DFT code (672 atoms): 99 s on one H200."]}